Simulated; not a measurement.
{"formula": "ZrFe2B2", "space_group": "I4/mmm", "property": "magnetocrystalline anisotropy and orbital moments", "method": {"name": "r²SCAN with spin–orbit coupling, in the projected form, by second variation, summed by tetrahedra", "program": "dft", "known_error": "On 20 ferromagnetic metals in our tests, given their measured structures and orders, it had the measured easy direction for 16 and the anisotropy constant within a factor of two for 10, but another order can reverse its sign. r²SCAN has no unique form for spins that can tilt. On 60 random magnets with small cells, in the DFT code but with smearing, older PAW data and coarser k-meshes, the spin–orbit part in its multicollinear form, which we trust less, differed from the projected form's by a median of 21%, and had the other sign for 6. In the projected form, second variation came within 10% of self-consistent runs for 56 of the 58 of those that had both."}, "notes": ["The anisotropy field is 2K/M, the magnetic hardness is √(K/μ₀M²), and the bound on the energy product is for a coercivity as large as that field.", "The anisotropy is for 0 K, and includes the dipolar energy. We haven't tested the orbital moments against measurements.", "The remaining notes are on the crystal's structure and ground state.", "r²SCAN puts the magnetic metals Cr, Fe and Co too low in energy beside many of their compounds, so one that has been made can seem unstable, most of all where that element is among its competing phases.", "r²SCAN can give a metal moments that are too large, or that the real one lacks, and can choose the wrong order."], "structure": {"cell": {"a": 3.394, "c": 9.26}, "sites": [["Zr", "2a", 0, 0, 0], ["Fe", "4d", 0, 0.5, 0.25], ["B", "4e", 0, 0, 0.4029]], "relaxed_in": "r²SCAN", "starting_structure": "a calculated one from the Open Quantum Materials Database"}, "values": {"anisotropy_constant_MJ_per_m3": 0.82, "anisotropy_energy_meV_per_magnetic_atom": 0.14, "easy_axis": "c", "direction_is_clear_of_the_k_point_error": true, "anisotropy_field_T": 2.4, "magnetic_hardness_parameter": 1.17, "bound_on_the_energy_product_kJ_per_m3": 149, "spin_magnetisation_T": 0.87, "orbital_moments_μB": {"spins along c": {"Zr": 0.001, "Fe": 0.038, "B": 0.0}, "spins along a": {"Zr": -0.011, "Fe": 0.047, "B": -0.003}}}, "ground_state": {"method": "r²SCAN", "program": "dft", "energy_above_hull_meV_per_atom": 89, "magnetic_order": "ferromagnetic"}, "notes_on_the_results": {"notes": ["Spin–orbit coupling is added to the collinear state by second variation. In r²SCAN the spin moments within atomic spheres are Zr −0.04, Fe 2.08, B −0.06 μB.", "The easy axis is c. Spins at right angles to it, along a, cost 0.137 meV per magnetic atom more, so K = 0.82 MJ/m³, to within about 0.03 from the k-points and how they are summed.", "In meV per magnetic atom, the energy along a less that along c is made of +0.201 from spin–orbit coupling in second variation with smearing, −0.003 from removing the smearing and −0.061 from the dipolar fields between the atoms (without a sample's shape). Half the change in each element's spin–orbit energy is Zr −0.006, Fe +0.204, B +0.000. That splits what two elements cause together equally between them, and would add up to the first part if second order were exact.", "Orbital moments are means over a site's atoms, projected on orthogonalised (Löwdin) atomic orbitals, in second variation, and positive where parallel to the atom's spin.", "The dipolar part is summed over the spin density of the run without spin–orbit coupling. It leaves out each atom's field on itself, taking an atom to be all the points that lie nearest to it.", "In its projected form, r²SCAN sees the spin density only along the direction that is being tested, so a tilt of the spins away from that direction has no exchange field.", "The finest k-mesh has 6,912 points. The directions' energies are summed on it by tetrahedra, which have no smearing but converge more slowly with the k-mesh. The density, the spin and orbital moments and the elements' shares have a Gaussian smearing of 0.1 eV. The PAW data and the cutoff, of 561 eV, are the defaults of the DFT code."]}, "run_times": {"this_property": ["r²SCAN single point (5 atoms, 864 k-points, spin-polarised): 19 s on 4 vCPUs (Intel Xeon).", "NumPy and SciPy, dipolar sum over the spin density: 5 s on 4 vCPUs (Intel Xeon).", "r²SCAN single point with force-theorem magnetic anisotropy, continued from the converged state (5 atoms, 864 k-points, 6,912-point k-mesh for the non-self-consistent bands, spin-polarised): 2.3 min on 4 vCPUs (Intel Xeon).", "Together these used 11 vCPU-minutes."]}}